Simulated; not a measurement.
{"formula": "La4Ru3", "space_group": "C2/m", "property": "Bader charges", "method": {"name": "r²SCAN, with Bader's analysis of the density", "program": "our DFT code", "known_error": "In our tests on over 100 crystals, our DFT code's and VASP's mean charges of an element differed by 0.01 e in the median, and by about 0.3 e at most, in perchlorates, where our DFT code's match a calculation with all the electrons."}, "notes": ["Sites are numbered by element in the order of the structure's list, and are given only where an element's atoms differ by 0.05 e or more.", "A Bader charge is not an oxidation state: in a salt it's usually smaller, and in an alloy it also counts how the atoms share the space.", "Our own script averages the atoms' charges, and gives any maximum of the density on a bond between two like atoms of a non-metal or metalloid to those atoms.", "Electrons between the atoms, as in an electride, count as an atom's unless the density has a maximum there."], "structure": {"cell": {"a": 8.246, "b": 15.601, "c": 6.21, "beta": 120.02}, "sites": [["La", "4g", 0, 0.1758, 0], ["La", "4i", 0.3053, 0, 0.1831], ["La", "8j", 0.2375, 0.3611, 0.3339], ["Ru", "4i", 0.0074, 0, 0.2653], ["Ru", "8j", 0.1169, 0.299, 0.7382]], "relaxed_in": "r²SCAN", "starting_structure": "a calculated one, made by putting other elements into a structure from the Materials Project or the Crystallography Open Database and relaxing it with the learned potential PET-OMat"}, "values": {"mean_charges_e": {"La": 1.01, "Ru": -1.35}, "charges_of_unlike_sites_e": {"La1": 0.97, "La2": 0.78, "La3": 1.15}, "mean_basin_volumes_Å3": {"La": 24.2, "Ru": 25.4}}, "ground_state": {"method": "r²SCAN", "program": "our DFT code", "energy_above_hull_meV_per_atom": 40, "magnetic_order": "none"}, "run_times": {"this_property": ["Our DFT code, r²SCAN single point with Bader charges (14 atoms, 288 k-points): 29 s on 16 vCPUs (AMD EPYC)."]}}